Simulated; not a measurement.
{"formula": "C4H10N8O8", "space_group": "P2_1/c", "property": "relaxed structure and formation energy", "method": {"name": "r²SCAN+rVV10", "program": "dft", "known_error": "On molecular and organic crystals with hydrogen in our tests, none with a Hubbard U, it put 14 formation energies 0.1 eV per atom below their measured enthalpies, and made volumes 5% too small, on average. Its competing phases and elements may have used any of our builds. Put on one zero, their energies agreed within 0.13 meV per atom in nine of ten, but about one magnetic run in fifty ended in another state."}, "notes": ["The hull is built from a list of measured and predicted phases of these elements, in the same method. Most of those were relaxed by a learned potential and then loosely by DFT, which in a few left the potential's cell as it was.", "The formation energy leaves out zero-point energy, which matters with so much hydrogen, and in our tests those of compounds rich in N–H bonds lay 0.06 to 0.19 eV per atom below their measured enthalpies.", "The cohesive energy is relative to free atoms, and not to free molecules.", "An organic compound can lie far above the hull and still keep, since its bonds change only over high barriers.", "The groups are judged by their atoms' distances, and leave out bonds to metals.", "A label such as C1 counts that element's sites, in the structure's order.", "The formation energy is relative to graphite, H₂ molecules, O₂ molecules and N₂ molecules.", "Our list of phases has no other structure of this formula, so none was compared.", "In a crystal of molecules, the gap in r²SCAN+rVV10 was typically 35 to 45% narrower than by G₀W₀ in our tests."], "structure": {"cell": {"a": 7.597, "b": 6.284, "c": 12.989, "beta": 122.88}, "sites": [["C", "4e", 0.074, 0.0972, 0.0172], ["C", "4e", 0.2765, 0.0342, 0.025], ["H", "4e", 0.0069, 0.7216, 0.5516], ["H", "4e", 0.2336, 0.1034, 0.2161], ["H", "4e", 0.2374, 0.5454, 0.441], ["H", "4e", 0.3378, 0.1691, 0.4675], ["H", "4e", 0.3725, 0.5723, 0.6018], ["O", "4e", 0.0786, 0.1183, 0.7535], ["O", "4e", 0.1195, 0.5767, 0.9452], ["O", "4e", 0.3967, 0.7005, 0.2618], ["O", "4e", 0.4065, 0.511, 0.8582], ["N", "4e", 0.0248, 0.1632, 0.6478], ["N", "4e", 0.1345, 0.1836, 0.1353], ["N", "4e", 0.3984, 0.2186, 0.0349], ["N", "4e", 0.464, 0.695, 0.8558]], "relaxed_in": "r²SCAN+rVV10", "before_relaxation": {"source": "a measured one from the Crystallography Open Database", "space_group": "P2_1/c", "cell": {"a": 7.742, "b": 6.452, "c": 13.241, "beta": 122.98}, "sites": [["C", "4e", 0.0711, 0.0959, 0.0179], ["C", "4e", 0.2706, 0.0426, 0.0243], ["H", "4e", 0.0021, 0.7053, 0.542], ["H", "4e", 0.2223, 0.111, 0.2063], ["H", "4e", 0.2362, 0.5331, 0.4524], ["H", "4e", 0.3423, 0.185, 0.4823], ["H", "4e", 0.355, 0.5468, 0.5931], ["O", "4e", 0.0883, 0.1277, 0.7537], ["O", "4e", 0.1091, 0.5845, 0.9405], ["O", "4e", 0.4081, 0.7034, 0.2669], ["O", "4e", 0.4102, 0.5178, 0.8592], ["N", "4e", 0.0304, 0.1715, 0.6494], ["N", "4e", 0.1292, 0.1731, 0.1353], ["N", "4e", 0.3877, 0.2256, 0.0348], ["N", "4e", 0.4715, 0.6945, 0.858]]}}, "values": {"formation_energy_eV_per_atom": -0.195, "energy_above_hull_meV_per_atom": 599, "cohesive_energy_eV_per_atom": 4.04, "band_gap_eV": 3.65, "gap_is_direct": true, "least_direct_gap_eV": 3.65, "density_g_per_cm3": 1.9, "volume_Å3_per_atom": 8.68, "magnetic_order": "none", "covalent_groups_of_non_metals_per_formula_unit": {"C4H10N8O8": 1}, "dimensions_of_bonding": 0, "is_polar": false, "nearest_neighbours_Å": {"H–N": 1.02, "C–H": 1.09, "O–N": 1.23}, "neighbours": {"C1": "1 H at 1.09 Å, 1 N at 1.45 Å and 2 C at 1.54 and 1.55 Å", "C2": "2 H at 1.09 Å (109° apart), 1 N at 1.44 Å and 1 C at 1.54 Å (N–C–C 112°)", "H1, H3 and H5": "1 C at 1.09 Å", "H2": "1 N at 1.03 Å, facing 1 O at 1.74 Å (N–H···O 175°)", "H4": "1 N at 1.02 Å, facing 1 O at 2.09 Å (N–H···O 143°)", "O1, O2, O3 and O4": "1 N at 1.23 to 1.24 Å", "N1 and N4": "2 O at 1.23 to 1.24 Å and 1 N at 1.34 Å", "N2 and N3": "1 H at 1.02 to 1.03 Å, 1 N at 1.34 Å and 1 C at 1.44 to 1.45 Å (N–N–C 121 to 123°)"}, "lowest_mixture_of_other_formulas": [{"formula": "NH4HCO3", "space_group": "Pccn", "share_of_atoms": 0.556, "formation_energy_eV_per_atom": -0.965, "structure_is_from": "the Materials Project"}, {"formula": "C3H3O3N3", "space_group": "C2/c", "share_of_atoms": 0.222, "formation_energy_eV_per_atom": -0.711, "structure_is_from": "the Materials Project"}, {"formula": "N2", "space_group": "P4_2/mnm", "share_of_atoms": 0.156, "formation_energy_eV_per_atom": -0.047, "structure_is_from": "the Materials Project"}, {"formula": "CO2", "space_group": "Pa-3", "share_of_atoms": 0.067, "formation_energy_eV_per_atom": -1.384, "structure_is_from": "the Materials Project"}], "energy_above_that_mixture_meV_per_atom": 599}, "measured": ["Measured at an unlisted temperature: a = 7.742 Å, b = 6.452 Å, c = 13.241 Å and β = 122.98° (Lease et al., The Journal of organic chemistry, 2020; COD 4038071). The relaxed volume is 6.1% smaller. In the measured cell, the relaxed fractional coordinates put every atom but H within 0.10 Å of its measured place, and every H within 0.21 Å. A measured place of H is often rough, above all where it was found with X-rays, which hardly see H and put it too near the atom that it is bonded to."], "notes_on_the_results": {"notes": ["DFT reaches this structure both by itself and after a learned potential has taken the relaxation's first steps. No distortion of lower symmetry was looked for, except any that an order of spins or orbitals brings, so the crystal may be unstable against one.", "Its volume ends 6% smaller than in the measured structure from which it began. The calculation leaves out thermal and zero-point expansion.", "The strongest bonds, judged by their lengths, form separate C₄H₁₀O₈N₈ groups, and the shortest contact between those is H–O at 1.74 Å. Between atoms other than H it is O–N at 2.77 Å.", "No moments survive from a start with parallel spins.", "The band gap is direct, at Γ."]}, "run_times": {"relaxation_and_ground_state": ["The learned potential PET-MAD, first guess at the structure, which DFT may not use (60 atoms): 19 s on 4 vCPUs (AMD EPYC).", "r²SCAN+rVV10 single point, 2 runs (60 atoms, 18 k-points, spin-polarised): 15 to 27 s each on 16 vCPUs (Intel Xeon).", "r²SCAN+rVV10 relaxation, 4 runs (60 atoms): from 9 s (18 k-points, 9 steps) to 19 s (72 k-points, 2 steps) on 16 vCPUs, summing to 56 s.", "r²SCAN+rVV10 single point with band energies, 2 runs (60 atoms, 18 k-points): 6 s (bands at 20 k-points) and 27 s (bands at 72 k-points) on 16 vCPUs.", "Together these used 36 vCPU-minutes."]}}